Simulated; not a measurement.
{"formula": "Ag2MgSnTe4", "space_group": "I-42m", "property": "infrared spectrum", "method": {"name": "r²SCAN+rVV10, from the harmonic vibrations at Γ and the Born charges, with the response to a field in r²SCAN", "program": "dft", "known_error": "In our tests of r²SCAN on 200 measured infrared and Raman lines of 41 crystals, half of the frequencies were within 1.6% and nine in ten within 7%, soft ones worst, but no intensity was compared with a measurement."}, "notes": ["By symmetry, the optical modes are 2A1 + 2B1, seen in Raman spectra alone; 4B2 + 6E, seen in both Raman and infrared spectra; and A2, seen in neither.", "Only a few kinds of bond are examined in naming a mode's motion, so it may also stretch others.", "The lines are at their harmonic, transverse frequencies. Stability away from Γ wasn't calculated. Intensities are areas, averaged over directions and for a mole of the formula as it's written. A relative one has the largest as 100, and is null where symmetry forbids the line. Brackets give the direction of the field that is absorbed. Only the main shares of the kinetic energy are given.", "The remaining notes are on the crystal's structure and ground state.", "The ground state's two gaps alone don't show whether spin–orbit coupling has inverted the bands.", "r²SCAN+rVV10 puts Cu's and Ag's filled d levels too high, so such a compound's gap is typically 0.6 to 1.1 eV too narrow, and can close.", "With spin–orbit coupling a gap in r²SCAN+rVV10 is usually too narrow, unless the bands are inverted, so it needn't be nearer the real one than the gap without."], "caution": "Some of these results are doubtful; see the notes after them.", "values": {"infrared_active_lines": 10, "strongest_line_cm-1": 229, "its_intensity_km_per_mol": 509, "total_intensity_km_per_mol": 1076, "highest_polar_longitudinal_frequency_cm-1": 260, "lines": [{"frequency_cm-1": 27, "symmetry": "E (⊥ c)", "relative_intensity": 0, "raman_active": true, "kinetic_energy": "Te 52%, Ag 31%"}, {"frequency_cm-1": 32, "symmetry": "B1", "relative_intensity": null, "raman_active": true, "kinetic_energy": "Ag 68%, Te 32%"}, {"frequency_cm-1": 52, "symmetry": "E (⊥ c)", "relative_intensity": 0, "raman_active": true, "kinetic_energy": "Ag 47%, Te 41%"}, {"frequency_cm-1": 63, "symmetry": "B2 (∥ c)", "relative_intensity": 0, "raman_active": true, "kinetic_energy": "Te 64%, Sn 25%"}, {"frequency_cm-1": 108, "symmetry": "B2 (∥ c)", "relative_intensity": 6, "raman_active": true, "kinetic_energy": "Ag 74%, Te 22%", "motion": "stretches Ag–Te"}, {"frequency_cm-1": 119, "symmetry": "A1", "relative_intensity": null, "raman_active": true, "kinetic_energy": "Te 100%"}, {"frequency_cm-1": 119, "symmetry": "A2", "relative_intensity": null, "raman_active": false, "kinetic_energy": "Te 100%", "motion": "stretches Ag–Te"}, {"frequency_cm-1": 120, "symmetry": "E (⊥ c)", "relative_intensity": 2, "raman_active": true, "kinetic_energy": "Ag 52%, Te 38%", "motion": "stretches Ag–Te"}, {"frequency_cm-1": 133, "symmetry": "A1", "relative_intensity": null, "raman_active": true, "kinetic_energy": "Te 100%"}, {"frequency_cm-1": 134, "symmetry": "E (⊥ c)", "relative_intensity": 20, "raman_active": true, "kinetic_energy": "Te 55%, Ag 44%", "motion": "stretches Ag–Te"}, {"frequency_cm-1": 150, "symmetry": "B1", "relative_intensity": null, "raman_active": true, "kinetic_energy": "Te 68%, Ag 32%", "motion": "stretches Ag–Te"}, {"frequency_cm-1": 176, "symmetry": "E (⊥ c)", "relative_intensity": 40, "raman_active": true, "kinetic_energy": "Sn 55%, Te 45%", "motion": "stretches Sn–Te"}, {"frequency_cm-1": 182, "symmetry": "B2 (∥ c)", "relative_intensity": 16, "raman_active": true, "kinetic_energy": "Sn 55%, Te 43%", "motion": "stretches Sn–Te"}, {"frequency_cm-1": 229, "symmetry": "E (⊥ c)", "relative_intensity": 100, "raman_active": true, "kinetic_energy": "Mg 88%"}, {"frequency_cm-1": 255, "symmetry": "B2 (∥ c)", "relative_intensity": 28, "raman_active": true, "kinetic_energy": "Mg 84%"}]}, "structure": {"cell": {"a": 6.396, "c": 12.93}, "sites": [["Ag", "4d", 0, 0.5, 0.25], ["Mg", "2a", 0, 0, 0], ["Sn", "2b", 0, 0, 0.5], ["Te", "8i", 0.2478, 0.2478, 0.3726]], "relaxed_in": "r²SCAN+rVV10", "starting_structure": "a calculated one, made by putting other elements into a structure from the Materials Project or the Crystallography Open Database and relaxing it with the learned potential PET-OMat"}, "ground_state": {"method": "r²SCAN+rVV10", "program": "dft", "energy_above_hull_meV_per_atom": 42, "magnetic_order": "none"}, "notes_on_the_results": {"notes": ["The Born charges, as means over directions and each element's atoms, are 1.12 for Ag, 2.04 for Mg, 2.69 for Sn and −1.74 for Te. A line's dipole needn't follow from the mean Born charges, since their principal values run from 1.42 to 2.35 for Mg and from −2.40 to −1.20 for Te.", "Spin–orbit coupling may invert the bands, and these values, which leave it out, could then be far off.", "The remaining notes are on the crystal's structure and ground state.", "Another structure of this formula, one from Alexandria in space group I-4, lies 8 meV per atom below the crystal."]}, "run_times": {"this_property": ["r²SCAN+rVV10 finite-difference Γ-point phonons with their ground state (8 atoms, 147 k-points): 3.6 min on 16 vCPUs (Intel Xeon).", "r²SCAN DFPT permittivity and Born charges with their ground state (8 atoms, 147 k-points, further k-points of its own for the field's response): 4.0 min on 4 vCPUs (Intel Xeon Platinum 8375C).", "Together these used 74 vCPU-minutes."]}}